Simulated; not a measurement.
{"formula": "Ag3SbBr2Cl6", "space_group": "C2/m", "property": "refractive index and optical absorption", "method": {"name": "r²SCAN+rVV10 by independent particles, moved to HSE06's gap, without excitons, local fields, phonons or spin–orbit coupling", "program": "dft", "known_error": "In our tests on 54 crystals with direct gaps over 1.2 eV, it missed the refractive index measured below the gap by 3% on average, while Abbe numbers were about a quarter too high, and absorption near the edge was often only half the measured."}, "notes": ["The onsets share the error of HSE06's gap. In our tests on 80 compounds of Cu or Ag, HSE06 missed the measured gap by 0.35 eV on average, and was usually too narrow.", "Coordinates of k are in the reciprocal axes of the conventional cell.", "The remaining notes are on the crystal's structure and ground state.", "r²SCAN+rVV10 puts Cu's and Ag's filled d levels too high, so such a compound's gap is typically 1 to 2 eV too narrow, and can close."], "caution": "Some of these results are doubtful; see the notes after them.", "structure": {"cell": {"a": 13.809, "b": 7.628, "c": 5.827, "beta": 94.67}, "sites": [["Ag", "2a", 0, 0, 0], ["Ag", "4f", 0.25, 0.25, 0.5], ["Sb", "2d", 0, 0.5, 0.5], ["Br", "4i", 0.178, 0, 0.2005], ["Cl", "4i", 0.3648, 0, 0.744], ["Cl", "8j", 0.0773, 0.2717, 0.7401]], "relaxed_in": "r²SCAN+rVV10", "starting_structure": "a calculated one from the Alexandria database"}, "values": {"refractive_index_at_long_wavelengths": 2.59, "electronic_permittivity": 6.71, "refractive_index_at_589_nm": 1.39, "refractive_index_at_589_nm_by_polarisation": {"at 26° from c": 0.81, "along b": 1.11, "at 22° from a": 1.98}, "birefringence_at_long_wavelengths": 0.668, "birefringence_at_589_nm": 1.162, "abbe_number": null, "onset_of_direct_absorption_at_1_per_μm_eV": 1.2, "onset_above_band_gap_eV": 0.06, "onset_of_direct_absorption_at_10_per_μm_eV": 1.28, "direct_absorption_at_589_nm_per_μm": 1.3, "efficiency_of_an_ideal_solar_cell_0.5_μm_thick_by_direct_absorption_percent": 30.3}, "ground_state": {"method": "r²SCAN+rVV10", "program": "dft", "energy_above_hull_meV_per_atom": 43, "magnetic_order": "none"}, "notes_on_the_results": {"notes": ["Every transition is moved up by 0.73 eV, which makes the least direct gap 1.19 eV, as in HSE06. The band gap in HSE06 is 1.13 eV, and without phonons nothing is absorbed between the two.", "The transition across r²SCAN+rVV10's least direct gap, at the zone-boundary point k = (1, 0, −0.5), is weak: its Kane energy 2|p|²/m is 0.09 eV, as a mean over polarisations. No transition at that point up to 3.0 eV higher has a mean Kane energy of 1 eV. But absorption is strong just above that gap, so the transition across the least direct gap doesn't describe the edge.", "Some polarisation reaches 1 per μm at 1.19 eV, and at 1.36 eV all of them do, a spread of 0.17 eV. The first polarisation lies along b and the last at 21° from a, 90° apart.", "Up to 8 eV, the mean ε₂, smoothed by 0.1 eV, has peaks of 12 at 1.5 eV, 1.6 at 2.7 eV, 1.5 at 3.5 eV and 6.8 at 7.2 eV.", "Light of 589 nm lies above the direct gap, so the index there is the real part of a complex one, which we haven't tested and which can change fast with the wavelength. The mean index rises by 0.6804 from 656 to 486 nm, for an Abbe number of 0.6, which doesn't count, since the crystal absorbs at or near those wavelengths.", "Sunlight (AM1.5G) offers 43.2 mA/cm² above the band gap of 1.13 eV, of which a film 500 nm thick on a mirror, with no reflection at its front, absorbs 39.3 by direct transitions. With only the radiative loss of a perfect absorber with that gap, a film's efficiency would be 30.3%. That is as uncertain as the absorption near the edge.", "The shift exceeds the gap that it corrects, so the strength of the absorption near the edge is uncertain. If p, d or f levels of Sb form a band edge, spin–orbit coupling mixes them, which can brighten a weak or forbidden transition, though not one that parity forbids, and can shrink the spread between polarisations.", "The remaining notes are on the crystal's structure and ground state.", "The crystal's relaxation moved far from the starting structure."]}, "run_times": {"this_property": ["HSE06 single point with band energies (12 atoms, 48 k-points, bands at 5 k-points): 15 s on 16 vCPUs (AMD EPYC).", "r²SCAN+rVV10 single point with independent-particle optics (12 atoms, 120 k-points, 60-point k-mesh for the optics, 120 bands, k·p interpolation between the k-points): 17 s on 16 vCPUs (AMD EPYC).", "r²SCAN+rVV10 single point with independent-particle optics (12 atoms, 120 k-points, 1 k-point for the optics, 16 empty bands): 9 s on 16 vCPUs (AMD EPYC).", "Together these used 11 vCPU-minutes."]}}